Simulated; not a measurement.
{"material": "amorphous SiO₂/largely crystalline HfO₂ with an oxide layer of 75% Ta and 25% Pr", "family": "dipole layers between amorphous silica and largely crystalline hafnia", "design": {"dopant": "Pr", "codopant": "Ta", "share": 75}, "added_cations_1e14_per_cm2": {"Pr": 1.81, "Ta": 5.44}, "method": "Learned potentials made this structure. NEP89 quenched the two films, and PET-MAD relaxed them, and then, with every mass set to 25 u, melted the middle of the stack at 5000 K, held it at 3200 K for 4.5 ps, cooled it to 1400 K in 9 ps and then to 100 K, and relaxed it. r²SCAN in our DFT code at 500 eV (PAW, Γ point, dipole correction) then relaxed it for up to 12 steps, towards 0.12 eV/Å. Atoms tagged 0 stayed where the potentials put them, and those tagged 2 moved as one body. The undoped stacks' and crystalline oxides' values were calculated beforehand in our DFT code, with the same PAW files. A threshold shift is the vacuum step of a blank, which is the same stack with a layer of HfO₂, less this stack's. The learned potential is poor for open 4f shells, so it melted La in place of Pr, and only the DFT relaxation tells the two apart. There Pr is trivalent, with its 4f electrons held in the core, so their levels are left out of the gap.", "check_against_measurements": "This method missed its check: for six elements, differences between mean shifts were 0.32 V off, where 0.25 was allowed and predicting no change gives 0.44. That supports a large change's direction, and not its size. The other quantities are unchecked. No measured shift was compared for Pr.", "limits": "There is no silicon channel, gate metal or fixed charge, and the layer was put at the interface by hand. The potentials have no explicit long-range electrostatics. PET-MAD's energies favour large dipoles more than r²SCAN's do, so it probably exaggerates differences between layers. The slab's free faces can set its gap. The melt's height is fixed by an assumed volume for each oxide, which the added thickness mostly repeats.", "note": "This is one small glass. Its step scatters from glass to glass by 0.6 to 1.2 V, depending on the layer, so only the mean of many is a prediction. A state's shares are as our DFT code divides it among the atoms, and another division would give other shares.", "caution": "Some of these results are doubtful; see the notes after them.", "zero_of_the_shifts": "The blank only adds HfO₂ to HfO₂, which should shift nothing, yet its vacuum step lies 0.26 ± 0.05 V from that of the stack with no layer, for an unknown cause. So the zero of these shifts is unsure by about that much, and those from the blank were mostly more negative than the measured ones. This layer's mean shift is negative from the blank and positive from the stack with no layer, so the calculation doesn't show which way it moves a threshold.", "threshold_shift_of_all_cells_V": {"mean": -0.26, "standard_error": 0.074, "cells": 127, "mean_from_the_stack_with_no_layer": 0.009}, "r2SCAN": {"vacuum_step_hafnia_less_silica_eV": -0.503, "slab_gap_eV": 3.99, "highest_filled_state_shares": {"O": 0.96, "Si": 0.0, "Hf": 0.04, "Ta": 0.0, "Pr": 0.0}, "lowest_empty_state_shares": {"O": 0.4, "Si": 0.04, "Hf": 0.01, "Ta": 0.54, "Pr": 0.01}, "threshold_shift_V": -1.42, "largest_force_left_eV_per_angstrom": 0.114, "dopants": {"Pr": {"effective_coordination_number": 5.17, "oxygen_bond_angstrom": 2.391, "share_of_its_oxygens_on_Si": 0.17, "share_of_its_oxygens_on_Hf": 0.5}, "Ta": {"effective_coordination_number": 4.7, "oxygen_bond_angstrom": 1.909, "share_of_its_oxygens_on_Si": 0.22, "share_of_its_oxygens_on_Hf": 0.48}}, "Si_O_Si_bridges": 44, "oxygens_on_one_Si": 8, "O_O_bonds": 0}, "structure_from_the_learned_potentials": {"cell_angstrom": [10.5, 10.5, 30.0], "elements": "O O O O O Si O Si O O O O Si O Si O Si O Si O O O O Si O Si Si Si O Si O O O Si O Si Si O Si Si O O Si O O Si O Si O O O O O O O Si Si O O O O Si O O O O O O Si O O Si O O O O Hf O Hf Hf Hf Hf O O O O O O O Hf O O O O O O Hf O Hf Hf O O O O O O Hf O O O O Hf O Hf O O O Hf O Hf O O O O Hf O O O O O Hf Hf Hf O O Hf Hf O O Hf O Hf Hf Hf Ta Ta Ta O O O O Ta Ta O Pr O O O Pr O O O O O O O O O Ta O", "tags": "11101000101010011001111111101001000111111101001000110011101000000100001011211122222121222121112122121111212211212121222222112212221211111211211211111111111111111111111111", "positions_angstrom": [[4.599, 1.226, 10.802], [2.379, 7.988, 10.267], [5.313, 5.982, 11.558], [7.817, 4.798, 8.174], [9.929, 3.771, 12.324], [1.522, 1.25, 6.423], [5.402, 3.393, 7.917], [4.64, 0.647, 6.554], [5.853, 10.289, 12.509], [2.52, 8.545, 5.603], [3.907, 4.544, 10.002], [1.077, 5.396, 6.904], [4.672, 0.168, 9.576], [9.558, 6.74, 8.135], [8.636, 4.002, 7.018], [9.525, 0.894, 9.439], [1.856, 8.956, 11.509], [3.071, 0.876, 6.309], [10.462, 2.067, 8.777], [3.067, 9.954, 11.942], [1.581, 8.177, 12.882], [7.416, 6.63, 9.882], [3.28, 3.206, 14.948], [9.397, 5.208, 11.869], [10.133, 1.244, 12.008], [8.534, 9.146, 16.454], [4.36, 0.393, 12.205], [1.106, 8.886, 6.32], [7.821, 5.479, 12.185], [4.436, 5.568, 5.922], [0.708, 10.421, 5.86], [0.614, 2.788, 10.12], [4.964, 9.688, 5.921], [10.241, 6.297, 6.716], [1.336, 2.779, 5.818], [6.739, 9.488, 11.401], [4.032, 5.009, 11.568], [8.257, 10.008, 11.218], [3.235, 2.79, 13.394], [9.713, 0.142, 10.885], [2.732, 5.67, 12.37], [9.577, 5.233, 10.252], [2.011, 4.146, 6.45], [9.705, 8.155, 16.042], [1.316, 8.785, 7.947], [4.153, 4.334, 8.402], [1.83, 2.731, 12.568], [5.995, 3.208, 6.393], [0.04, 7.7, 5.938], [4.352, 5.691, 7.543], [10.311, 6.336, 12.574], [7.931, 8.981, 17.948], [7.597, 3.036, 6.287], [9.241, 5.176, 6.048], [3.127, 10.215, 9.382], [0.42, 2.636, 11.743], [6.827, 6.5, 11.398], [9.753, 3.099, 7.759], [6.84, 7.992, 12.028], [5.626, 4.54, 5.528], [3.855, 8.33, 7.842], [4.02, 8.399, 6.212], [4.667, 7.1, 5.476], [5.421, 1.825, 5.789], [1.115, 1.322, 7.968], [5.815, 9.568, 10.042], [2.792, 3.655, 7.803], [5.012, 0.698, 8.139], [2.661, 8.774, 8.864], [3.067, 4.83, 5.408], [4.309, 3.753, 12.582], [8.626, 5.834, 9.104], [10.018, 2.588, 14.92], [6.028, 8.594, 20.222], [2.254, 1.959, 24.591], [4.999, 8.36, 16.632], [4.133, 7.767, 20.513], [2.189, 6.071, 21.027], [7.504, 8.356, 24.164], [2.253, 5.77, 23.068], [0.504, 8.357, 24.166], [0.504, 3.106, 24.166], [7.504, 6.883, 22.776], [9.402, 6.022, 20.82], [0.503, 9.608, 22.581], [0.547, 3.943, 19.188], [0.505, 1.635, 22.776], [5.755, 7.211, 24.59], [0.504, 4.358, 22.583], [9.076, 4.615, 19.031], [9.252, 9.65, 24.537], [4.075, 6.331, 19.11], [0.401, 0.848, 19.105], [4.485, 3.819, 19.692], [9.253, 1.959, 24.59], [5.774, 6.411, 14.579], [4.005, 8.356, 24.167], [7.503, 1.634, 22.776], [2.744, 9.426, 15.305], [5.753, 5.77, 23.068], [2.019, 9.115, 17.152], [2.269, 0.757, 20.917], [7.085, 3.729, 19.428], [1.28, 6.462, 18.778], [2.254, 7.21, 24.592], [5.791, 6.144, 20.975], [5.753, 0.521, 23.065], [9.254, 7.209, 24.591], [5.687, 1.248, 20.938], [1.443, 1.758, 16.812], [4.002, 4.356, 22.585], [0.543, 7.364, 20.48], [7.503, 9.607, 22.58], [2.449, 4.807, 19.356], [4.002, 9.606, 22.583], [5.318, 2.442, 16.767], [2.251, 9.651, 24.54], [2.253, 0.521, 23.066], [0.504, 6.884, 22.777], [9.254, 0.521, 23.065], [5.754, 1.96, 24.591], [5.753, 4.402, 24.542], [9.208, 0.803, 20.994], [0.27, 8.734, 18.768], [7.504, 3.106, 24.166], [4.004, 1.634, 22.777], [1.154, 10.488, 14.628], [4.003, 6.882, 22.78], [7.502, 4.357, 22.583], [2.251, 4.401, 24.543], [7.536, 2.077, 20.548], [9.254, 5.77, 23.067], [7.537, 7.392, 20.617], [8.139, 4.765, 14.992], [7.602, 0.863, 19.001], [2.066, 9.997, 19.122], [3.861, 2.069, 20.54], [9.253, 4.399, 24.539], [3.933, 9.258, 19.144], [9.228, 10.132, 19.268], [5.754, 9.652, 24.539], [0.491, 2.334, 20.522], [0.739, 7.429, 17.076], [4.004, 3.105, 24.167], [1.425, 6.373, 13.603], [0.171, 1.094, 15.744], [3.482, 2.301, 16.822], [5.746, 5.19, 17.257], [3.717, 0.419, 16.123], [2.271, 3.28, 20.775], [3.513, 1.31, 18.663], [9.645, 4.343, 15.865], [5.716, 8.175, 14.993], [0.462, 9.599, 10.929], [5.654, 10.198, 18.098], [9.154, 8.588, 20.588], [7.356, 9.193, 15.336], [7.537, 6.18, 19.015], [5.907, 4.227, 15.263], [3.963, 1.346, 13.411], [1.886, 7.333, 15.282], [8.982, 3.4, 17.368], [2.152, 8.587, 20.61], [0.688, 5.078, 14.757], [9.278, 0.136, 16.646], [9.94, 5.729, 17.199], [2.913, 3.939, 17.57], [4.247, 8.845, 14.08], [5.753, 5.165, 19.072], [9.2, 3.256, 20.604]]}, "structure_after_r2SCAN": {"cell_angstrom": [10.5, 10.5, 30.0], "elements": "O O O O O Si O Si O O O O Si O Si O Si O Si O O O O Si O Si Si Si O Si O O O Si O Si Si O Si Si O O Si O O Si O Si O O O O O O O Si Si O O O O Si O O O O O O Si O O Si O O O O Hf O Hf Hf Hf Hf O O O O O O O Hf O O O O O O Hf O Hf Hf O O O O O O Hf O O O O Hf O Hf O O O Hf O Hf O O O O Hf O O O O O Hf Hf Hf O O Hf Hf O O Hf O Hf Hf Hf Ta Ta Ta O O O O Ta Ta O Pr O O O Pr O O O O O O O O O Ta O", "tags": "11101000101010011001111111101001000111111101001000110011101000000100001011211122222121222121112122121111212211212121222222112212221211111211211211111111111111111111111111", "positions_angstrom": [[4.606, 1.232, 10.778], [2.391, 7.992, 10.262], [5.335, 5.974, 11.454], [7.817, 4.798, 8.174], [9.936, 3.783, 12.297], [1.522, 1.25, 6.423], [5.402, 3.393, 7.917], [4.64, 0.647, 6.554], [5.888, 10.336, 12.481], [2.52, 8.545, 5.603], [3.893, 4.522, 9.988], [1.077, 5.396, 6.904], [4.662, 0.163, 9.568], [9.558, 6.74, 8.135], [8.636, 4.002, 7.018], [9.517, 0.895, 9.423], [1.854, 8.967, 11.495], [3.071, 0.876, 6.309], [10.462, 2.067, 8.777], [3.051, 9.995, 11.883], [1.603, 8.19, 12.87], [7.451, 6.679, 9.871], [3.292, 3.203, 14.875], [9.413, 5.224, 11.84], [10.127, 1.249, 11.982], [8.529, 9.044, 16.197], [4.369, 0.385, 12.176], [1.106, 8.886, 6.32], [7.84, 5.502, 12.153], [4.436, 5.568, 5.922], [0.708, 10.421, 5.86], [0.615, 2.789, 10.105], [4.964, 9.688, 5.921], [10.241, 6.297, 6.716], [1.336, 2.779, 5.818], [6.74, 9.495, 11.383], [4.059, 5.006, 11.538], [8.265, 9.986, 11.189], [3.252, 2.787, 13.331], [9.715, 0.141, 10.865], [2.759, 5.665, 12.302], [9.577, 5.201, 10.222], [2.011, 4.146, 6.45], [9.717, 8.047, 15.823], [1.316, 8.785, 7.947], [4.153, 4.334, 8.402], [1.853, 2.736, 12.502], [5.995, 3.208, 6.393], [0.04, 7.7, 5.938], [4.352, 5.691, 7.543], [10.33, 6.375, 12.486], [7.883, 8.891, 17.676], [7.597, 3.036, 6.287], [9.241, 5.176, 6.048], [3.116, 10.228, 9.347], [0.421, 2.641, 11.726], [6.841, 6.513, 11.375], [9.753, 3.099, 7.759], [6.804, 8.0, 12.029], [5.626, 4.54, 5.528], [3.855, 8.33, 7.842], [4.02, 8.399, 6.212], [4.667, 7.1, 5.476], [5.421, 1.825, 5.789], [1.115, 1.322, 7.968], [5.798, 9.554, 10.036], [2.792, 3.655, 7.803], [5.012, 0.698, 8.139], [2.661, 8.774, 8.864], [3.067, 4.83, 5.408], [4.353, 3.746, 12.54], [8.626, 5.834, 9.104], [10.106, 2.538, 14.777], [5.973, 8.462, 19.982], [2.185, 1.783, 24.389], [5.002, 8.282, 16.39], [4.056, 7.646, 20.319], [2.127, 5.946, 20.841], [7.435, 8.18, 23.962], [2.183, 5.594, 22.867], [0.435, 8.182, 23.965], [0.435, 2.93, 23.964], [7.435, 6.707, 22.574], [9.338, 5.89, 20.634], [0.434, 9.432, 22.38], [0.48, 3.813, 19.011], [0.435, 1.459, 22.574], [5.686, 7.036, 24.388], [0.435, 4.182, 22.382], [9.005, 4.497, 18.881], [9.183, 9.474, 24.335], [4.004, 6.206, 18.932], [0.329, 0.73, 18.904], [4.44, 3.695, 19.539], [9.184, 1.783, 24.388], [5.675, 6.307, 14.358], [3.935, 8.18, 23.965], [7.434, 1.458, 22.574], [2.765, 9.359, 15.152], [5.684, 5.594, 22.866], [1.942, 9.078, 16.963], [2.21, 0.63, 20.722], [7.028, 3.608, 19.245], [1.223, 6.341, 18.603], [2.184, 7.034, 24.39], [5.724, 6.02, 20.782], [5.684, 0.345, 22.864], [9.184, 7.034, 24.39], [5.629, 1.101, 20.742], [1.47, 1.645, 16.701], [3.932, 4.18, 22.383], [0.476, 7.245, 20.3], [7.434, 9.431, 22.378], [2.377, 4.68, 19.192], [3.933, 9.43, 22.381], [5.324, 2.359, 16.621], [2.182, 9.475, 24.338], [2.184, 0.345, 22.865], [0.435, 6.708, 22.575], [9.185, 0.346, 22.863], [5.684, 1.784, 24.389], [5.684, 4.226, 24.34], [9.131, 0.653, 20.788], [0.221, 8.613, 18.58], [7.434, 2.93, 23.965], [3.935, 1.458, 22.575], [1.232, 10.491, 14.448], [3.934, 6.707, 22.578], [7.432, 4.181, 22.381], [2.182, 4.225, 24.341], [7.469, 1.935, 20.354], [9.185, 5.595, 22.865], [7.47, 7.267, 20.445], [8.104, 4.622, 14.823], [7.539, 0.746, 18.791], [2.016, 9.884, 18.951], [3.811, 1.961, 20.396], [9.184, 4.224, 24.338], [3.855, 9.112, 18.942], [9.163, 10.016, 19.044], [5.685, 9.476, 24.338], [0.424, 2.205, 20.338], [0.713, 7.342, 16.924], [3.935, 2.93, 23.966], [1.443, 6.352, 13.536], [0.21, 1.017, 15.599], [3.493, 2.194, 16.725], [5.679, 5.123, 17.086], [3.758, 0.317, 15.994], [2.202, 3.148, 20.593], [3.513, 1.192, 18.513], [9.605, 4.255, 15.732], [5.71, 8.077, 14.746], [0.46, 9.597, 10.904], [5.612, 10.061, 17.919], [9.079, 8.459, 20.359], [7.382, 9.056, 15.046], [7.473, 6.061, 18.843], [5.865, 4.138, 15.124], [3.982, 1.35, 13.369], [1.96, 7.248, 15.197], [8.938, 3.285, 17.199], [2.083, 8.461, 20.429], [0.665, 5.064, 14.651], [9.268, 0.027, 16.395], [9.854, 5.654, 17.049], [2.882, 3.826, 17.43], [4.248, 8.802, 13.866], [5.689, 5.05, 18.899], [9.133, 3.116, 20.422]]}, "notes_on_the_results": {"known_limit": "Where our DFT code holds a lanthanide's 4f shell in the core, it uses pslibrary's PAW files with an added f projector. That projector was set by agreement with VASP, so a repeat in VASP isn't wholly independent. "}, "run_times": ["melt and quench of 2 cells with the learned potential PET-MAD, 64 runs (170 atoms): 3,091 to 5,997 s each on 4 vCPUs (AMD EPYC, Intel Xeon).", "r²SCAN relaxation in our DFT code, 128 runs (170 atoms): 136 to 836 s each on 16 vCPUs (AMD EPYC, Intel Xeon).", "HSE06 single point in our DFT code, 4 runs (170 atoms): 491 to 578 s each on 16 vCPUs (AMD EPYC)."]}